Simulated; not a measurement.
{"formula": "Zr2VAu", "space_group": "P4/mmm", "property": "magnetocrystalline anisotropy and orbital moments", "method": {"name": "r²SCAN with spin–orbit coupling, in the projected form, by second variation, summed by tetrahedra", "program": "dft", "known_error": "On 20 ferromagnetic metals in our tests, given their measured structures and orders, it had the measured easy direction for 16 and the anisotropy constant within a factor of two for 10, but another order can reverse its sign. r²SCAN has no unique form for spins that can tilt. On 60 random magnets with small cells, in the DFT code but with smearing, older PAW data and coarser k-meshes, the spin–orbit part in its multicollinear form, which we trust less, differed from the projected form's by a median of 21%, and had the other sign for 6. In the projected form, second variation came within 10% of self-consistent runs for 56 of the 58 of those that had both."}, "notes": ["The anisotropy is for 0 K, and includes the dipolar energy. We haven't tested the orbital moments against measurements.", "The remaining notes are on the crystal's structure and ground state.", "r²SCAN can give a metal moments that are too large, or that the real one lacks, and can choose the wrong order."], "caution": "Some of these results are doubtful; see the notes after them.", "structure": {"cell": {"a": 3.419, "c": 6.631}, "sites": [["Zr", "2g", 0, 0, 0.2414], ["V", "1c", 0.5, 0.5, 0], ["Au", "1d", 0.5, 0.5, 0.5]], "relaxed_in": "r²SCAN", "starting_structure": "a calculated one from the Alexandria database"}, "values": {"anisotropy_constant_MJ_per_m3": 0.043, "anisotropy_energy_meV_per_magnetic_atom": 0.021, "easy_axis": "c", "direction_is_clear_of_the_k_point_error": false, "orbital_moments_μB": {"spins along c": {"Zr": -0.001, "V": -0.041}, "spins along [110]": {"Zr": -0.005, "V": -0.051}}}, "ground_state": {"method": "r²SCAN", "program": "dft", "energy_above_hull_meV_per_atom": null, "magnetic_order": "antiferromagnetic"}, "notes_on_the_results": {"notes": ["In the calculated order, spins are parallel out to 4.84 Å, and opposed in all of the V–V pairs at 6.63 Å and in none at 6.84 Å. The real crystal's pattern can be another.", "Spin–orbit coupling is added to the collinear state by second variation. In r²SCAN the spin moments within atomic spheres are Zr ±0.18, V ±1.98 μB.", "The easy axis comes out as c. Spins at right angles to it, along [110], cost 0.021 meV per magnetic atom more, so K = 0.043 MJ/m³, to within about 0.090 from the k-points and how they are summed. K is too near its error, so which direction is easier isn't settled.", "In meV per magnetic atom, the energy along [110] less that along c is made of −0.0080 from spin–orbit coupling in second variation with smearing, +0.0615 from removing the smearing and −0.0326 from the dipolar fields between the atoms (without a sample's shape). Half the change in each element's spin–orbit energy is Zr −0.2839, V +0.0325, Au +0.2640. That splits what two elements cause together equally between them, and would add up to the first part if second order were exact. The shares leave out what removing the smearing adds, so they are at best a rough guide to which element causes the anisotropy.", "Orbital moments are means over a site's atoms, projected on orthogonalised (Löwdin) atomic orbitals, in second variation, and positive where parallel to the atom's spin.", "The elements' parts nearly cancel, so second variation may be far off a self-consistent result.", "The dipolar part is summed over the spin density of the run without spin–orbit coupling. It leaves out each atom's field on itself, taking an atom to be all the points that lie nearest to it. With touching spheres as the atoms, it would be −0.032 meV per magnetic atom, in place of −0.033.", "In its projected form, r²SCAN sees the spin density only along the direction that is being tested, so a tilt of the spins away from that direction has no exchange field.", "By the DFT code's own check, second variation's spin–orbit part may be off even in sign, through terms of higher order in the coupling or too coarse a k-mesh.", "The finest k-mesh has 9,801 points. The directions' energies are summed on it by tetrahedra, which have no smearing but converge more slowly with the k-mesh. The density, the spin and orbital moments and the elements' shares have a Gaussian smearing of 0.1 eV. The PAW data and the cutoff, of 462 eV, are the defaults of the DFT code.", "The remaining notes are on the crystal's structure and ground state.", "The energy above the hull isn't given."]}, "run_times": {"this_property": ["r²SCAN single point (8 atoms, 363 k-points, spin-polarised): 27 s on 4 vCPUs (Intel Xeon).", "NumPy and SciPy, dipolar sum over the spin density: 5 s on 4 vCPUs (Intel Xeon).", "r²SCAN single point with force-theorem magnetic anisotropy, continued from the converged state, 2 runs (8 atoms, 363 k-points, spin-polarised): 4.0 min (2,904-point k-mesh for the non-self-consistent bands) and 7.6 min (9,801-point k-mesh for the non-self-consistent bands) on 4 vCPUs (Intel Xeon).", "Together these used 49 vCPU-minutes."]}}